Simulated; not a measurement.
{"formula": "La5GaBi2", "space_group": "Pbam", "property": "relaxed structure and formation energy", "method": {"name": "r²SCAN+rVV10", "program": "our DFT code", "known_error": "On compounds with a large volume per atom in our tests, it missed measured formation enthalpies by 0.06 eV per atom and volumes by 1.7% on average. Its competing phases and elements may have used any of our builds. Put on one zero, their energies agreed within 0.13 meV per atom in nine of ten, but about one magnetic run in fifty ended in another state."}, "notes": ["A learned potential took the relaxation's first steps, and DFT finished it. No distortion of lower symmetry was looked for, except any that an order of spins or orbitals brings, so the crystal may be unstable against one.", "The values with spin–orbit coupling rest on a further run, with no atom moved and the spins started along c. All the others leave it out. In our tests on six compounds, our DFT code and VASP differed by 0.01 eV per atom on average in the coupling's effect on the formation energy.", "The hull is built from a list of measured and predicted phases of these elements, in the same method. Most of those were relaxed by a learned potential and then loosely by DFT, which in a few left the potential's cell as it was.", "Without spin–orbit coupling, which lowers free atoms of Tl, Pb, Bi and Po, the cohesive energy is too high.", "The states at the Fermi level are averaged over about 0.1 eV.", "A label such as La1 counts that element's sites, in the structure's order.", "The formation energy is relative to double hcp La, α-Ga and rhombohedral Bi.", "Our list of phases has no other structure of this formula, so none was compared.", "r²SCAN+rVV10 can give a metal moments that are too large, or that the real one lacks, and can choose the wrong order."], "caution": "Some of these results are doubtful; see the notes after them.", "structure": {"cell": {"a": 8.513, "b": 13.136, "c": 4.782}, "sites": [["La", "2a", 0, 0, 0], ["La", "4g", 0.1408, 0.2922, 0], ["La", "4h", 0.2039, 0.564, 0.5], ["Ga", "2c", 0, 0.5, 0], ["Bi", "4h", 0.0827, 0.8252, 0.5]], "relaxed_in": "r²SCAN+rVV10", "before_relaxation": {"source": "a calculated one from the Alexandria database", "space_group": "Pbam", "cell": {"a": 8.548, "b": 13.018, "c": 4.844}, "sites": [["La", "2a", 0, 0, 0], ["La", "4g", 0.1481, 0.2886, 0], ["La", "4h", 0.1988, 0.562, 0.5], ["Ga", "2c", 0, 0.5, 0], ["Bi", "4h", 0.0793, 0.8253, 0.5]]}}, "values": {"formation_energy_eV_per_atom": -0.864, "energy_above_hull_meV_per_atom": 7, "cohesive_energy_eV_per_atom": 4.52, "band_gap_eV": 0.0, "states_at_fermi_level_per_eV_per_atom": 0.83, "unenhanced_sommerfeld_coefficient_mJ_per_K2_per_mol_of_atoms": 1.96, "density_g_per_cm3": 7.34, "volume_Å3_per_atom": 33.42, "magnetic_order": "ferromagnetic", "kind_of_order_is_decided_in_this_method": false, "net_moment_μB_per_formula_unit": 3.02, "formation_energy_with_spin_orbit_eV_per_atom": -0.851, "band_gap_with_spin_orbit_eV": 0.0, "states_at_fermi_level_with_spin_orbit_per_eV_per_atom": 0.8, "dimensions_of_bonding": 3, "is_polar": false, "nearest_neighbours_Å": {"La–Ga": 2.98, "La–Bi": 3.38}, "neighbours": {"La1": "4 Bi at 3.39 Å and 8 La (4 at 3.57, 2 at 4.02 and 2 at 4.10 Å)", "La2": "1 Ga at 2.98 Å, 4 Bi (2 at 3.38 and 2 at 3.42 Å) and 4 La (1 at 4.02, 2 at 4.06 and 1 at 4.10 Å)", "La3": "2 Ga at 3.07 Å (102° apart), 3 Bi (1 at 3.54, 1 at 3.58 and 1 at 3.62 Å) and 3 La (2 at 3.57 and 1 at 3.86 Å)", "Ga": "6 La (2 at 2.98 and 4 at 3.07 Å) [octahedron, angles 78 to 102°]", "Bi": "9 La at 3.38 to 3.62 Å"}, "lowest_mixture_of_other_formulas": [{"formula": "La2Bi", "space_group": "I4/mmm", "share_of_atoms": 0.562, "formation_energy_eV_per_atom": -0.93, "structure_is_from": "the Materials Project"}, {"formula": "La3Ga2", "space_group": "C2/c", "share_of_atoms": 0.312, "formation_energy_eV_per_atom": -0.59, "structure_is_by_analogy": true}, {"formula": "LaBi", "space_group": "Fm-3m", "share_of_atoms": 0.125, "formation_energy_eV_per_atom": -1.305, "structure_is_from": "the Materials Project"}], "energy_above_that_mixture_meV_per_atom": 7}, "notes_on_the_results": {"notes": ["The relaxed crystal is itself among the listed phases, one from Alexandria.", "The magnetic order is undecided, since the lowest states are too close to rank with confidence."]}, "run_times": {"relaxation_and_ground_state": ["The learned potential PET-MAD, first guess at the structure, which DFT may not use (16 atoms): 16 s on 4 vCPUs (AMD EPYC).", "Our DFT code, r²SCAN+rVV10 single point (16 atoms, 24 k-points, spin-polarised): 51 s on 4 vCPUs (AMD EPYC).", "Our DFT code, r²SCAN+rVV10 single point, 19 runs: from 12 s (16 atoms, 96 k-points, light settings) to 2.7 min (32 atoms, 48 k-points, spin-polarised, light settings) on 16 vCPUs (AMD EPYC), summing to 26 min.", "Our DFT code, r²SCAN+rVV10 relaxation, 4 runs (spin-polarised): from 61 s (16 atoms, 72 k-points, 4 steps) to 5.0 min (32 atoms, 36 k-points, 5 steps) on 16 vCPUs (AMD EPYC), summing to 11 min.", "Our DFT code, r²SCAN+rVV10 single point with band energies (16 atoms, 180 k-points, bands at 114 k-points, spin-polarised): 2.0 min on 16 vCPUs (AMD EPYC).", "Our DFT code, r²SCAN+rVV10 single point with density of states (16 atoms, 54 k-points, 432-point k-mesh for the density of states, spin-polarised): 79 s on 16 vCPUs (AMD EPYC).", "Our DFT code, r²SCAN+rVV10+SOC single point with density of states (16 atoms, 54 k-points, 432-point k-mesh for the density of states): 3.5 min on 16 vCPUs (AMD EPYC).", "Together these used 12 vCPU-hours."]}}